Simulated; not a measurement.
{"formula": "HgInPSe", "space_group": "R3m", "property": "Pockels effect", "method": {"name": "r²SCAN perturbation theory for χ⁽²⁾, the Raman tensors and the Born charges, and r²SCAN+rVV10 finite displacements for the vibrations at Γ, in a clamped cell at 0 K and at low optical frequency", "program": "The DFT code, with our own scripts for combining those by Veithen, Gonze and Ghosez's formula", "known_error": "The error of these figures isn't known, since our tests against measurement counted no such run."}, "notes": ["If spin–orbit coupling, which this response leaves out, makes the real gap narrower than r²SCAN's is without it, the electrons' response is probably larger, and if it closes or inverts the gap these values don't hold.", "The remaining notes are on the crystal's structure and ground state.", "The ground state's two gaps alone don't show whether spin–orbit coupling has inverted the bands."], "caution": "Some of these results are doubtful; see the notes after them.", "values": {"largest_r_pm_per_V": null, "largest_n3r_pm_per_V": null, "largest_n3r_over_the_permittivity_along_the_field_pm_per_V": null}, "structure": {"cell": {"a": 4.213, "c": 21.064}, "sites": [["Hg", "3a", 0, 0, 0], ["In", "3a", 0, 0, 0.4868], ["P", "3a", 0, 0, 0.1171], ["Se", "3a", 0, 0, 0.6111]], "relaxed_in": "r²SCAN+rVV10", "starting_structure": "a calculated one, made by putting other elements into a structure from the Materials Project or the Crystallography Open Database and relaxing it with the learned potential PET-OMat"}, "ground_state": {"method": "r²SCAN+rVV10", "program": "dft", "energy_above_hull_meV_per_atom": 29, "magnetic_order": "none"}, "notes_on_the_results": {"notes": ["This run failed a check, so its figures are only in these notes, as calculated, and aren't given as values. In r²SCAN+rVV10 the gap is only 0.24 eV, under our limit of 0.3 eV, below which a response of third order may be far off. In r²SCAN+rVV10 the least direct gap is only 0.24 eV, under our limit of 0.7 eV, below which a response of third order depends strongly on the gap, and may not be converged. In r²SCAN+rVV10 the least direct gap is only 0.24 eV, under our limit of 0.3 eV, below which the response to a field may not be converged.", "The electrons' response keeps r²SCAN's own gap, which is about 0.3 eV on its k-mesh, though a mesh can miss the band edges. The cell is clamped, as above its acoustic resonances, so the part that a piezoelectric strain adds is left out.", "r in pm/V, with its electrons' and its ions' parts in brackets, and x along a and z along c: r₅₁ = +23.2 (+18.6, +4.56), r₁₃ = +20.4 (+19.0, +1.40), r₂₂ = +12.9 (+6.26, +6.64), r₃₃ = +6.54 (+3.38, +3.16), and symmetry gives the rest.", "The largest coefficient for any polarisation of the light and direction of the field is 34.4 pm/V, for light polarised at θ = 57° from z and φ = −30° from x, and a field at θ = 62° from z and φ = −30° from x. The clamped permittivity along that field is 18.6.", "Of that coefficient, taken as positive, the electrons give +25.7 pm/V and the ions +8.69. The ions' largest parts come from the vibrations at 26 cm⁻¹ (+6.28 pm/V, with its kinetic energy 51% on In, 35% on Hg and 12% on P) and 123 cm⁻¹ (+2.26 pm/V, with 79% on Se and 18% on Hg).", "The electrons' refractive index n at low frequency is 3.335 for light polarised across c and 3.370 along it. A field E changes the refractive index n by −n³rE/2.", "The product n³r reaches 1288 pm/V, for about the same light and field as r.", "The ratio of n³r to the clamped permittivity along the field reaches 70.8 pm/V, for light polarised at θ = 59° from z and φ = −30° from x, and a field at θ = 48° from z and φ = −30° from x. There n is 3.344, the clamped permittivity is 17.7, and r is 33.5 pm/V, of which the electrons give +25.6 pm/V and the ions +7.89. The ions' largest parts come from the vibrations at 26 cm⁻¹ (+5.37 pm/V, with its kinetic energy 51% on In, 35% on Hg and 12% on P) and 123 cm⁻¹ (+1.94 pm/V, with 79% on Se and 18% on Hg).", "The remaining notes are on the crystal's structure and ground state.", "In r²SCAN+rVV10, a gap as narrow as this crystal's is often half the real one, or less."]}, "run_times": {"this_property": ["r²SCAN DFPT Raman tensors and χ⁽²⁾ with their ground state (4 atoms, 6×6×6 k-mesh, 10×10×10 k-mesh for the density and further k-points of its own for the field's response): 4.2 min on 16 vCPUs (AMD EPYC).", "r²SCAN+rVV10 finite-difference Γ-point phonons with their ground state (4 atoms, 392 k-points): 57 s on 16 vCPUs (Intel Xeon).", "r²SCAN DFPT permittivity and Born charges with their ground state (4 atoms, 392 k-points, 3,136-point k-mesh for the density and further k-points of its own for the field's response): 47 s on 16 vCPUs (AMD EPYC).", "Together these used 95 vCPU-minutes."]}}